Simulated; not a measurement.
{"formula": "CaSO4", "space_group": "Pmn2_1", "property": "relaxed structure and formation energy", "method": {"name": "r²SCAN", "program": "dft", "known_error": "On oxides and halides in our tests, it missed measured formation enthalpies by 0.07 eV per atom and volumes by 1% on average. Its competing phases and elements may have used any of our builds. Put on one zero, their energies agreed within 0.13 meV per atom in nine of ten, but about one magnetic run in fifty ended in another state."}, "notes": ["A learned potential took the relaxation's first steps, and DFT finished it. No distortion of lower symmetry was looked for, except any that an order of spins or orbitals brings, so the crystal may be unstable against one.", "The hull is built from a list of measured and predicted phases of these elements, in the same method. Most of those were relaxed by a learned potential and then loosely by DFT, which in a few left the potential's cell as it was.", "A label such as O1 counts that element's sites, in the structure's order.", "The formation energy is relative to fcc Ca, orthorhombic S₈ and O₂ molecules.", "The gap in r²SCAN is typically 20 to 30% too narrow, by our tests."], "values": {"formation_energy_eV_per_atom": -2.361, "energy_above_hull_meV_per_atom": 31, "cohesive_energy_eV_per_atom": 5.09, "band_gap_eV": 6.75, "gap_is_direct": false, "least_direct_gap_eV": 7.16, "density_g_per_cm3": 2.95, "volume_Å3_per_atom": 12.79, "magnetic_order": "none", "dimensions_of_bonding": 3, "is_polar": true, "nearest_neighbours_Å": {"S–O": 1.47, "Ca–O": 2.29}, "neighbours": {"Ca": "8 O (4 at 2.29 to 2.34 and 4 at 2.69 to 2.81 Å)", "S": "4 O (1 at 1.47 and 3 at 1.48 Å)", "O1": "1 S at 1.47 Å and 2 Ca at 2.29 and 2.81 Å", "O2": "1 S at 1.48 Å and 2 Ca at 2.34 and 2.69 Å", "O3": "1 S at 1.48 Å and 2 Ca at 2.34 and 2.70 Å"}, "lowest_mixture_of_other_formulas": [{"formula": "CaS2O7", "space_group": "P-1", "share_of_atoms": 0.833, "formation_energy_eV_per_atom": -1.92, "structure_is_by_analogy": true}, {"formula": "CaO", "space_group": "Fm-3m", "share_of_atoms": 0.167, "formation_energy_eV_per_atom": -3.219, "structure_is_from": "the Materials Project"}], "energy_above_that_mixture_meV_per_atom": -224}, "measured": ["Measured on CaSO4 (Cmcm): cohesive energy 2887.8 kJ/mol, or 4.9883 eV per atom (298 K, enthalpy of atomisation at 298.15 K).", "Measured on CaSO4 (Cmcm): cohesive energy 2887.8 kJ/mol (298 K, enthalpy of atomisation at 298.15 K).", "Measured on CaSO4 (Cmcm): cohesive energy 2887.8 kJ/mol (298 K, standard enthalpy of atomisation).", "Measured on CaSO4 (CaSO4 II (anhydrite), Cmcm): density 2.96 g/cm³.", "Measured on CaSO4 (Cmcm): density 2.96 g/cm³ (anhydrous).", "Measured on CaSO4 (anhydrite, Cmcm): density 2.963 g/cm³ (299 K).", "Measured on CaSO4 (Cmcm): formation enthalpy -1434 kJ/mol (high-temperature oxide melt solution calorimetry).", "Measured on CaSO4 (insoluble form, Cmcm): formation enthalpy -1434.1 kJ/mol (298 K).", "Measured on CaSO4 (anhydrite, Cmcm): formation enthalpy -1434.5 kJ/mol, or -2.4779 eV/atom (298 K).", "Measured on CaSO4 (Cmcm): volume 12.72 Å³/atom (diffraction).", "Measured on CaSO4 (Cmcm): volume 12.73 Å³/atom (diffraction)."], "structure": {"cell": {"a": 6.894, "b": 4.741, "c": 4.696}, "sites": [["Ca", "2a", 0, 0.1476, 0], ["S", "2a", 0, 0.6612, 0.5044], ["O", "2a", 0, 0.3568, 0.4405], ["O", "2a", 0, 0.6868, 0.8191], ["O", "4b", 0.1722, 0.8024, 0.3809]], "relaxed_in": "r²SCAN", "before_relaxation": {"source": "a calculated one from the Open Quantum Materials Database", "space_group": "Pmn2_1", "cell": {"a": 6.734, "b": 4.673, "c": 4.673}, "sites": [["Ca", "2a", 0, 0.1467, 0], ["S", "2a", 0, 0.6574, 0.4979], ["O", "2a", 0, 0.3457, 0.4424], ["O", "2a", 0, 0.6893, 0.814], ["O", "4b", 0.1755, 0.7979, 0.3671]]}}, "notes_on_the_results": {"notes": ["Through its 8 O, Ca shares edges with 2 S, and corners with 8 Ca and 4 S. Through its 4 O, S shares edges with 2 Ca, and corners with 4 Ca.", "The crystal lies 31 meV per atom above another structure of this formula, a measured one (COD 9017811) in space group Cmcm. That structure has a formation energy of −2.392 eV per atom and 12.7 Å³ per atom, and is listed with 12 atoms in its primitive cell. On its own mesh of k-points, that structure's gap is 6.9 eV in r²SCAN.", "No moments survive from a start with parallel spins.", "The band gap is indirect, from the zone-boundary point k = (0, 0.5, 0) to Γ. The least direct gap lies at Γ. Here k is in the reciprocal axes of the conventional cell."]}, "run_times": {"relaxation_and_ground_state": ["The learned potential PET-MAD, first guess at the structure, which DFT may not use (12 atoms): 12 s on 4 vCPUs (AMD EPYC).", "r²SCAN single point, 2 runs (12 atoms): 11 s (72 k-points, spin-polarised) and 13 s (240 k-points) on 4 vCPUs (AMD EPYC).", "r²SCAN relaxation (12 atoms, 72 k-points, 6 steps): 15 s on 4 vCPUs (AMD EPYC).", "r²SCAN single point with band energies, 2 runs (12 atoms, 72 k-points): 10 s (bands at 18 k-points) and 12 s (bands at 102 k-points) on 4 vCPUs (AMD EPYC).", "Together these used 4.9 vCPU-minutes."]}}